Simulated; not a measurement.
{"formula": "BaZn", "space_group": "Cmcm", "property": "relaxed structure and formation energy", "method": {"name": "r²SCAN", "program": "dft", "known_error": "On alloys and other crystals with few anions or none in our tests, it missed measured formation enthalpies by 0.05 eV per atom and volumes by 1.5% on average. Its competing phases and elements may have used any of our builds. Put on one zero, their energies agreed within 0.13 meV per atom in nine of ten, but about one magnetic run in fifty ended in another state."}, "notes": ["The states at the Fermi level are averaged over about 0.1 eV."], "structure": {"cell": {"a": 5.324, "b": 11.164, "c": 4.729}, "sites": [["Ba", "4c", 0, 0.1506, 0.25], ["Zn", "4c", 0, 0.4609, 0.25]], "relaxed_in": "r²SCAN", "before_relaxation": {"source": "a calculated one from the Alexandria database", "space_group": "Cmcm", "cell": {"a": 5.307, "b": 11.654, "c": 4.631}, "sites": [["Ba", "4c", 0, 0.1475, 0.25], ["Zn", "4c", 0, 0.4514, 0.25]]}}, "values": {"formation_energy_eV_per_atom": null, "cohesive_energy_eV_per_atom": 1.95, "band_gap_eV": 0.0, "states_at_fermi_level_per_eV_per_atom": 0.47, "unenhanced_sommerfeld_coefficient_mJ_per_K2_per_mol_of_atoms": 1.1, "density_g_per_cm3": 4.79, "volume_Å3_per_atom": 35.13, "magnetic_order": "antiferromagnetic", "kind_of_order_is_decided_in_this_method": true, "net_moment_μB_per_formula_unit": 0.0, "dimensions_of_bonding": 3, "is_polar": false, "nearest_neighbours_Å": {"Zn–Zn": 2.52, "Ba–Zn": 3.4}, "neighbours": {"Ba": "7 Zn (2 at 3.40, 1 at 3.46 and 4 at 3.77 Å) and 6 Ba (2 at 4.11 and 4 at 4.20 Å)", "Zn": "2 Zn at 2.52 Å (139° apart) and 7 Ba (2 at 3.40, 1 at 3.46 and 4 at 3.77 Å)"}, "energy_above_hull_meV_per_atom": null}, "notes_on_the_results": {"notes": ["A learned potential took the first steps in at least one of the crystal's relaxations, and DFT finished the one that gave this structure. No distortion of lower symmetry was looked for, except any that an order of spins or orbitals brings, so the crystal may be unstable against one.", "The energy above the hull has no value, since the competing phases weren't searched for spins that no one atom holds, which could lower them too. Nor were the elements, so the formation energy, which such spins could change by much of its size, has no value either.", "The spin density's absolute value adds up to 0.60 μB per formula unit, and the moments within atomic spheres, without their signs, to 0.05. Before it's relaxed, this state lies 3.4 meV per atom below the one without spin, and 3.4 on a finer k-mesh. DFT often gives a metal weak moments that the real one lacks, so this one's may not be real."]}, "run_times": {"relaxation_and_ground_state": ["The learned potential PET-MAD, first guess at the structure, which DFT may not use (4 atoms): 12 s on 4 vCPUs (AMD EPYC).", "r²SCAN single point, 10 runs: from 3 s (4 atoms, 240 k-points, light settings) to 17 s (8 atoms, 120 k-points, spin-polarised, light settings) on 4 vCPUs (AMD EPYC), summing to 77 s.", "r²SCAN single point, 2 runs (8 atoms, 128 k-points, spin-polarised, light settings): 5 to 9 s each on 16 vCPUs (AMD EPYC).", "r²SCAN relaxation, 3 runs (4 atoms): from 9 s (288 k-points, 6 steps) to 11 s (120 k-points, spin-polarised, 4 steps) on 4 vCPUs (AMD EPYC), summing to 29 s.", "r²SCAN relaxation (4 atoms, 1,600 k-points, 5 steps): 16 s on 16 vCPUs (Intel Xeon).", "r²SCAN single point, 17 runs: from 4 s (4 atoms, 192 k-points, light settings) to 7.1 min (8 atoms, 880 k-points, spin-polarised) on 4 vCPUs (Intel Xeon), summing to 18 min.", "r²SCAN single point (8 atoms, 1,920 k-points, spin-polarised): 2.4 min on 16 vCPUs (Intel Xeon).", "r²SCAN relaxation, 2 runs (8 atoms, 144 k-points, spin-polarised): 2.1 min (6 steps) and 3.0 min (4 steps) on 4 vCPUs (Intel Xeon).", "r²SCAN relaxation (8 atoms, 880 k-points, spin-polarised, 5 steps): 2.1 min on 16 vCPUs (Intel Xeon).", "r²SCAN single point with band energies (8 atoms, 880 k-points, bands at 256 k-points, spin-polarised): 2.0 min on 16 vCPUs (Intel Xeon).", "Together these used 3.5 vCPU-hours."]}}